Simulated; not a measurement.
{"formula": "TiW", "space_group": "Fd-3m", "property": "magnetic ground state among collinear orders", "method": {"name": "r²SCAN", "program": "dft", "known_error": "On metals with no moment on V to Ni or in an f shell in our tests, it told rightly whether a magnet has a net moment or is an antiferromagnet in 4 of 7, gave moments to 7 of 18 that have no magnetic order, and made weak magnets' moments several times too large. Its competing phases and elements may have used one too. Put on one zero, their energies agreed within 0.13 meV per atom in nine of ten, but about one magnetic run in fifty ended in another state."}, "notes": ["The moments are spins alone, and a site's is that within a sphere whose radius is about 0.4 of its atom's shortest bond.", "The values with spin–orbit coupling rest on a further run, with no atom moved and the spins started along c. All the others leave it out.", "r²SCAN can give a metal moments that are too large, or that the real one lacks, and can choose the wrong order."], "caution": "Some of these results are doubtful; see the notes after them.", "values": {"magnetic_order": "ferromagnetic", "kind_of_order_is_decided_in_this_method": true, "net_moment_μB_per_formula_unit": 0.84, "magnetisation_T": 0.3, "site_moments_μB": {"Ti": 0.66}, "spin_polarisation_at_fermi_level_percent": -23, "with_spin_orbit": {"sizes_of_spin_moments_μB": {"Ti": 0.68}, "net_spin_moment_μB_per_formula_unit": 0.87}, "without_it_on_the_same_k_points": {"sizes_of_spin_moments_μB": {"Ti": 0.68}, "net_spin_moment_μB_per_formula_unit": 0.87}, "list_of_orders": [{"order": "parallel spins", "energy_meV_per_magnetic_atom": 0}, {"order": "spins opposed in 1/4 of the Ti–Ti pairs at 2.76 Å and 7/12 at 5.28 Å (0.3 μB on Ti)", "energy_meV_per_magnetic_atom": 10.3}, {"order": "spins opposed in 1/4 of the Ti–Ti pairs at 2.76 Å and 3/4 at 5.28 Å (0.3 μB on Ti)", "energy_meV_per_magnetic_atom": 11.9}, {"order": "no moments", "energy_meV_per_magnetic_atom": 13.1}]}, "structure": {"origin_choice": 2, "cell": {"a": 6.366}, "sites": [["Ti", "8a", 0.125, 0.125, 0.125], ["W", "8b", 0.375, 0.375, 0.375]], "relaxed_in": "r²SCAN", "starting_structure": "an ordered model of a disordered alloy, made by putting other elements into a structure from the Materials Project or the Crystallography Open Database and relaxing it with the learned potential PET-OMat"}, "ground_state": {"method": "r²SCAN", "program": "dft", "energy_above_hull_meV_per_atom": 36}, "notes_on_the_results": {"notes": ["By their coarse meshes of k-points, the list's energies can be several meV off.", "The polarisation is averaged over about 0.1 eV, and is negative since it favours the minority spin.", "This is the lowest state found from seven collinear starts. The list's distances and energies, per Ti, are from rougher runs with fewer k-points, on the structure relaxed from parallel spins. With the two compared states relaxed and with the full k-points, the best other state lies 6.9 meV per Ti higher."]}}